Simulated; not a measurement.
{"material": "K on BP(001)", "family": "semiconductors under one contact", "design": {"semiconductor": "BP", "face": "(001)", "contact": "K"}, "name": "K on BP(001)", "semiconductor": "BP", "semiconductor_face": "(001)", "contact": "K", "contact_structure": "bcc", "contact_space_group": "Im-3m", "spin": "none, so any magnetic order is left out", "terminating_element": null, "segregated_element": null, "method": "Periodic cells of alternating semiconductor and contact, each with two interfaces and its own orientation of the contact, which takes the strain. The learned potential PET-MAD chose each cell's endings and arrangement. Our DFT code then relaxed all but the semiconductor's middle in r²SCAN (PAW, 480 eV). A barrier joins r²SCAN's Fermi level to the bulk's HSE06 band edges through the electrostatic potential in that middle, with spin–orbit coupling in the valence edge. It and the interface energy are means of the cell's two interfaces. The interface energy is against the bulk semiconductor and the strained contact, whose strain energy is the learned potential's, at the chemical potentials given, which are in the middle of any range that is left free, and against the pure element for any added atoms. That with no reservoir has each cell at the potentials that favour it least, of those that the two crystals allow. A relaxation has settled once its forces are under 0.12 eV/Å and the next step promises under 0.03 eV, or once they are under 0.35 eV/Å and two steps have gained under 0.03 eV.", "check_against_measurements": {"summary": "The calculated electron barriers were compared with 84 published values, for cleanly laid metals and a few silicides on 16 semiconductors, and their difference between two semiconductors under one contact was 0.42 eV off (root mean square), or 0.38 eV without two partly finished cases. Diamond, SiC, GaN and ZnO were then set aside, as their barriers had been 0.6 to 1.2 eV off in separate checks of changing the contact, and on the other eleven it was 0.30 eV off, against 0.58 eV for predicting none, with barriers that were 0.16 eV too low on average, and nearly 0.4 eV on ZnS, ZnTe and CdTe. The difference between two contacts on one III–V crystal was worse than predicting none, and so was that between two nitrides or other such compounds on Si or Ge. On Ge, counting a later comparison, six of the seven contacts that were calculated under 0.35 eV measure 0.49 to 0.60. The ordered alloys, InAs, GaSb, AlSb, AlP, BP, BAs, BeTe, CdSe, the polar faces of CdS, compound contacts on any of these but Si and Ge, hole barriers, interface energies and the effect of changing the face are unchecked.", "properties": {"electron barrier": {"bar": "missed, with an error in a change of 0.42 eV, against a bar of 0.40 and 1.50 for predicting no change, once two partly finished cases are counted", "least_change_taken_as_resolved": "0.45 eV"}}, "failed": {"a barrier's change between two contacts on one III–V crystal": "an error in a change of 0.22 eV, against a bar of 0.40 and 0.17 for predicting no change", "a barrier's change between two nitrides or other such compounds on Si or Ge": "an error in a change of 0.36 eV, against a bar of 0.40 and 0.26 for predicting no change"}}, "notes": ["with one cell, the barrier is that of the arrangement found, and another search could give a different one", "every interface is clean and at 0 K; the search lets the outer 3 to 4 Å of each crystal mix, which for a reactive metal can take up most or all of the contact, as that may be only 11 Å thick", "the search is short and can miss the lowest arrangement, and the barriers have no image lowering or band bending", "the k-mesh is shifted to leave out the zone's centre, so states at a band's very edge aren't sampled; a negative barrier means that the Fermi level lies in the band, and its size is rough", "VASP supplied the band edges' small steps from the k-mesh to the true extrema, and the spin–orbit shift"], "caution": "Some of these results are doubtful; see the notes after them.", "electron_barrier_eV": 1.6, "hole_barrier_eV": 0.34, "hse06_band_gap_eV": 1.95, "interface_energy_J_per_m2": 0.41, "interface_energy_with_no_reservoir_J_per_m2": 0.86, "values_are": "means over the cells", "cells_without_a_result": 0, "barrier_standard_error_eV": 0.21, "barrier_standard_error_is": "from the difference between a cell's two interfaces", "chemical_potentials_against_the_elements_eV": {"B": -0.48, "P": -0.48, "K": 0.0}, "cells": [{"contact_face": "(100)", "contact_strains_percent": [-5.1, -5.1], "area_angstrom2": 51.3, "formula": "B45K10P51", "electron_barrier_eV": 1.6, "hole_barrier_eV": 0.34, "interface_energy_J_per_m2": 0.41, "rough_electron_barriers_at_the_semiconductors_upper_and_lower_faces_from_the_field_in_its_middle_eV": [1.81, 1.39], "k_mesh": [4, 4, 1], "largest_force_eV_per_angstrom": 0.115, "relaxation_settled": true, "thickest_mixed_layer_angstrom": 0.0, "contact_atoms": 10, "contact_atoms_over_3.6_angstrom_from_the_semiconductors": 2, "structure_from_the_learned_potential": {"lattice_angstrom": [[3.205, 6.409, 0.0], [-6.409, 3.205, 0.0], [-3.591, -0.326, 33.894]], "species": ["K", "K", "K", "K", "P", "P", "P", "P", "P", "P", "B", "B", "B", "B", "B", "P", "P", "P", "P", "P", "B", "B", "B", "B", "B", "P", "P", "P", "P", "P", "B", "B", "B", "B", "B", "P", "P", "P", "P", "P", "B", "B", "B", "B", "B", "P", "P", "P", "P", "P", "B", "B", "B", "B", "B", "P", "P", "P", "P", "P", "B", "B", "B", "B", "B", "P", "P", "P", "P", "P", "B", "B", "B", "B", "B", "P", "P", "P", "P", "P", "B", "B", "B", "B", "B", "P", "P", "P", "P", "P", "B", "B", "B", "B", "B", "P", "P", "P", "P", "P", "K", "K", "K", "K", "K", "K"], "cartesian_positions_angstrom": [[-1.54, 5.127, -14.774], [0.362, 1.933, -12.924], [-3.419, 1.923, -12.527], [-3.799, 7.946, -12.238], [-1.496, 4.492, -11.628], [-1.61, 6.314, -10.349], [1.612, 6.956, -10.27], [-4.806, 3.634, -10.207], [-4.82, 5.921, -10.18], [-1.585, 2.917, -10.03], [-0.01, 6.466, -9.169], [-3.19, 6.311, -9.131], [-0.004, 0.127, -9.1], [-3.242, 3.225, -9.026], [0.052, 3.119, -8.999], [-3.22, 8.018, -8.065], [0.052, 4.824, -8.013], [-0.068, 8.009, -7.939], [-3.159, 4.807, -7.893], [-0.0, 1.593, -7.825], [1.623, 4.811, -6.852], [-1.648, 8.015, -6.827], [-1.554, 4.814, -6.812], [-1.639, 1.598, -6.781], [-4.781, 4.802, -6.759], [-4.812, 3.192, -5.659], [1.616, 3.22, -5.673], [1.595, 6.397, -5.674], [-1.598, 3.21, -5.667], [-1.603, 6.415, -5.68], [-0.002, 6.409, -4.537], [-3.203, 3.204, -4.53], [-3.199, 6.411, -4.534], [-0.006, 0.001, -4.532], [0.006, 3.206, -4.535], [-3.205, 1.602, -3.399], [-3.205, 4.807, -3.399], [-3.205, 8.012, -3.399], [0.0, 1.602, -3.399], [0.0, 4.807, -3.399], [1.602, 4.807, -2.266], [-1.602, 1.602, -2.266], [-1.602, 4.807, -2.266], [-1.602, 8.012, -2.266], [-4.807, 4.807, -2.266], [1.602, 6.409, -1.133], [-1.602, 3.205, -1.133], [-1.602, 6.409, -1.133], [-4.807, 3.205, -1.133], [1.602, 3.205, -1.133], [-3.205, 6.409, 0.0], [0.0, 0.0, 0.0], [0.0, 3.205, 0.0], [0.0, 6.409, 0.0], [-3.205, 3.205, 0.0], [-3.205, 8.012, 1.133], [0.0, 1.602, 1.133], [0.0, 4.807, 1.133], [-3.205, 1.602, 1.133], [-3.205, 4.807, 1.133], [-1.602, 4.807, 2.266], [-1.602, 8.012, 2.266], [-4.807, 4.807, 2.266], [1.602, 4.807, 2.266], [-1.602, 1.602, 2.266], [-1.602, 6.409, 3.399], [-4.807, 3.205, 3.399], [1.602, 3.205, 3.399], [1.602, 6.409, 3.399], [-1.602, 3.205, 3.399], [-0.0, 3.195, 4.535], [-0.0, 6.409, 4.531], [-3.204, 3.214, 4.534], [-3.205, 6.413, 4.534], [0.0, -0.004, 4.534], [0.005, 4.799, 5.662], [-3.21, 1.609, 5.661], [-3.216, 4.821, 5.68], [-3.206, 8.011, 5.675], [0.01, 1.587, 5.679], [-1.607, 1.569, 6.781], [-1.6, 4.84, 6.782], [-1.601, 8.056, 6.807], [1.6, 4.762, 6.809], [-4.808, 4.806, 6.854], [-1.604, 3.204, 7.849], [-1.598, 6.475, 7.92], [1.593, 6.344, 7.92], [-4.804, 3.218, 8.026], [-4.815, 6.392, 8.027], [-0.003, 6.408, 9.048], [-3.11, 3.203, 9.075], [-0.101, 3.202, 9.077], [3.143, 6.369, 9.128], [-3.15, 6.452, 9.126], [-2.754, 4.816, 10.171], [-0.458, 1.591, 10.178], [-0.418, 4.828, 10.188], [-2.792, 1.576, 10.191], [-3.21, 8.012, 10.322], [1.17, 3.215, 12.25], [-4.395, 3.208, 12.224], [-1.701, 6.281, 12.634], [1.694, 6.563, 12.676], [-3.067, 7.856, 16.605], [-1.688, 3.307, 16.476]]}, "structure_relaxed_in_r2scan": {"lattice_angstrom": [[3.205, 6.409, 0.0], [-6.409, 3.205, 0.0], [-3.358, -0.289, 34.65]], "species": ["K", "K", "K", "K", "P", "P", "P", "P", "P", "P", "B", "B", "B", "B", "B", "P", "P", "P", "P", "P", "B", "B", "B", "B", "B", "P", "P", "P", "P", "P", "B", "B", "B", "B", "B", "P", "P", "P", "P", "P", "B", "B", "B", "B", "B", "P", "P", "P", "P", "P", "B", "B", "B", "B", "B", "P", "P", "P", "P", "P", "B", "B", "B", "B", "B", "P", "P", "P", "P", "P", "B", "B", "B", "B", "B", "P", "P", "P", "P", "P", "B", "B", "B", "B", "B", "P", "P", "P", "P", "P", "B", "B", "B", "B", "B", "P", "P", "P", "P", "P", "K", "K", "K", "K", "K", "K"], "cartesian_positions_angstrom": [[-1.582, 5.116, -14.735], [0.43, 1.953, -12.871], [-3.37, 1.897, -12.497], [-3.719, 7.988, -12.044], [-1.509, 4.502, -11.616], [-1.597, 6.305, -10.326], [1.615, 6.944, -10.236], [-4.805, 3.629, -10.197], [-4.815, 5.924, -10.16], [-1.581, 2.933, -10.014], [0.001, 6.464, -9.153], [-3.185, 6.319, -9.117], [-0.002, 0.125, -9.084], [-3.238, 3.229, -9.024], [0.057, 3.123, -8.991], [-3.218, 8.022, -8.039], [0.053, 4.822, -7.995], [-0.069, 8.016, -7.928], [-3.159, 4.807, -7.885], [0.001, 1.597, -7.815], [1.622, 4.808, -6.841], [-1.646, 8.017, -6.818], [-1.555, 4.81, -6.808], [-1.638, 1.6, -6.776], [-4.78, 4.802, -6.754], [-4.812, 3.197, -5.654], [1.616, 3.215, -5.668], [1.595, 6.399, -5.672], [-1.597, 3.21, -5.662], [-1.604, 6.411, -5.676], [-0.003, 6.408, -4.536], [-3.203, 3.204, -4.53], [-3.199, 6.411, -4.532], [-0.007, 0.0, -4.53], [0.007, 3.205, -4.534], [-3.205, 1.602, -3.399], [-3.205, 4.807, -3.399], [-3.205, 8.012, -3.399], [0.0, 1.602, -3.399], [0.0, 4.807, -3.399], [1.602, 4.807, -2.266], [-1.602, 1.602, -2.266], [-1.602, 4.807, -2.266], [-1.602, 8.012, -2.266], [-4.807, 4.807, -2.266], [1.602, 6.409, -1.133], [-1.602, 3.205, -1.133], [-1.602, 6.409, -1.133], [-4.807, 3.205, -1.133], [1.602, 3.205, -1.133], [-3.205, 6.409, 0.0], [0.0, 0.0, 0.0], [0.0, 3.205, 0.0], [0.0, 6.409, 0.0], [-3.205, 3.205, 0.0], [-3.205, 8.012, 1.133], [0.0, 1.602, 1.133], [0.0, 4.807, 1.133], [-3.205, 1.602, 1.133], [-3.205, 4.807, 1.133], [-1.602, 4.807, 2.266], [-1.602, 8.012, 2.266], [-4.807, 4.807, 2.266], [1.602, 4.807, 2.266], [-1.602, 1.602, 2.266], [-1.602, 6.409, 3.399], [-4.807, 3.205, 3.399], [1.602, 3.205, 3.399], [1.602, 6.409, 3.399], [-1.602, 3.205, 3.399], [-0.0, 3.196, 4.533], [-0.0, 6.407, 4.529], [-3.205, 3.211, 4.533], [-3.204, 6.413, 4.533], [-0.0, -0.004, 4.532], [0.003, 4.8, 5.658], [-3.208, 1.606, 5.656], [-3.213, 4.819, 5.672], [-3.205, 8.012, 5.67], [0.008, 1.589, 5.673], [-1.606, 1.571, 6.775], [-1.6, 4.836, 6.775], [-1.6, 8.051, 6.8], [1.599, 4.765, 6.8], [-4.807, 4.806, 6.841], [-1.605, 3.203, 7.841], [-1.593, 6.47, 7.904], [1.59, 6.346, 7.904], [-4.798, 3.219, 8.002], [-4.82, 6.392, 8.003], [-0.001, 6.407, 9.037], [-3.112, 3.204, 9.064], [-0.097, 3.202, 9.064], [3.151, 6.375, 9.101], [-3.154, 6.442, 9.101], [-2.764, 4.819, 10.16], [-0.448, 1.587, 10.16], [-0.408, 4.83, 10.166], [-2.804, 1.575, 10.167], [-3.21, 8.011, 10.278], [1.241, 3.188, 12.12], [-4.459, 3.22, 12.115], [-1.672, 6.313, 12.569], [1.664, 6.508, 12.578], [-3.272, 7.951, 16.753], [-1.732, 3.199, 16.498]]}}], "notes_on_the_results": {"notes": ["in cell 1 the two interfaces together are rich in the semiconductor's anions, as the search could choose among a face's endings and add atoms; a real contact with fewer to draw on could have another barrier", "at hole barriers under 0.37 eV the Fermi level is inside r²SCAN's own valence band, whose holes may hold the barrier up", "the search could add or remove atoms at the chemical potentials given, as if from a reservoir, and the interface energy includes what that gained; had the two crystals been their only source, with pure elements left over, the same cells would give 0.86 J/m², or less if those elements reacted in turn"]}, "run_times": ["structure search with the learned potential PET-MAD (106 atoms): 491 s on 16 vCPUs (Intel Xeon).", "r²SCAN relaxation in our DFT code (106 atoms): 63 s on 16 vCPUs (AMD EPYC).", "r²SCAN single point in our DFT code (106 atoms): 133 s on 16 vCPUs (AMD EPYC)."]}